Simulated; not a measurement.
{"formula": "Sr2Ni4SnSi", "space_group": "P-3m1", "property": "relaxed structure and formation energy", "method": {"name": "r²SCAN", "program": "dft", "known_error": "On alloys and other crystals with few anions or none in our tests, it missed measured formation enthalpies by 0.05 eV per atom and volumes by 1.5% on average. Its competing phases and elements may have used any of our builds. Put on one zero, their energies agreed within 0.13 meV per atom in nine of ten, but about one magnetic run in fifty ended in another state."}, "notes": ["A learned potential took the relaxation's first steps, and DFT finished it. No distortion of lower symmetry was looked for, except any that an order of spins or orbitals brings, so the crystal may be unstable against one.", "The values with spin–orbit coupling rest on a further run, with no atom moved. All the others leave it out.", "The hull is built from a list of measured and predicted phases of these elements, in the same method. Most of those were relaxed by a learned potential and then loosely by DFT, which in a few left the potential's cell as it was.", "In our tests the cohesive energies of 22 transition metals missed by 0.4 eV per atom on average, and a compound carries its elements' errors in proportion.", "The states at the Fermi level are averaged over about 0.1 eV.", "A label such as Ni1 counts that element's sites, in the structure's order.", "Our list of phases has no other structure of this formula, so none was compared.", "r²SCAN puts grey tin, the reference for Sn, about 0.1 eV per atom too far below white tin, the metal (against the real difference in Mehl et al., arXiv:2010.07168). So a metal's formation energy can be about 0.1 eV too high for each Sn atom, as our fit to measured intermetallics also finds, with a wide scatter. That changes its energy above the hull only where elemental Sn is a competing phase."], "structure": {"cell": {"a": 4.187, "c": 10.533}, "sites": [["Sr", "2d", "1/3", "2/3", 0.2555], ["Ni", "2d", "1/3", "2/3", 0.5287], ["Ni", "2d", "1/3", "2/3", 0.9635], ["Sn", "1a", 0, 0, 0], ["Si", "1b", 0, 0, 0.5]], "relaxed_in": "r²SCAN", "before_relaxation": {"source": "a calculated one from the Open Quantum Materials Database", "space_group": "P-3m1", "cell": {"a": 4.208, "c": 10.404}, "sites": [["Sr", "2d", "1/3", "2/3", 0.2545], ["Ni", "2d", "1/3", "2/3", 0.5316], ["Ni", "2d", "1/3", "2/3", 0.9618], ["Sn", "1a", 0, 0, 0], ["Si", "1b", 0, 0, 0.5]]}}, "values": {"formation_energy_eV_per_atom": -0.355, "energy_above_hull_meV_per_atom": 146, "cohesive_energy_eV_per_atom": 4.12, "band_gap_eV": 0.0, "states_at_fermi_level_per_eV_per_atom": 0.58, "unenhanced_sommerfeld_coefficient_mJ_per_K2_per_mol_of_atoms": 1.36, "density_g_per_cm3": 5.78, "volume_Å3_per_atom": 19.99, "magnetic_order": "none", "formation_energy_with_spin_orbit_eV_per_atom": -0.356, "band_gap_with_spin_orbit_eV": 0.0, "states_at_fermi_level_with_spin_orbit_per_eV_per_atom": 0.58, "dimensions_of_bonding": 3, "is_polar": false, "nearest_neighbours_Å": {"Ni–Si": 2.44, "Ni–Sn": 2.45, "Sr–Ni": 2.88}, "neighbours": {"Sr": "8 Ni at 2.88 to 3.34 Å, 3 Si at 3.53 Å and 3 Sn at 3.62 Å", "Ni1": "3 Si at 2.44 Å, 3 Ni at 2.49 Å and 4 Sr (1 at 2.88 and 3 at 3.32 Å)", "Ni2": "3 Sn at 2.45 Å, 3 Ni at 2.54 Å and 4 Sr (1 at 3.08 and 3 at 3.34 Å)", "Sn": "6 Ni at 2.45 Å and 6 Sr at 3.62 Å [icosahedron]", "Si": "6 Ni at 2.44 Å and 6 Sr at 3.53 Å [distorted icosahedron]"}, "lowest_mixture_of_other_formulas": [{"formula": "Ni3Si", "space_group": "Pm-3m", "share_of_atoms": 0.5, "formation_energy_eV_per_atom": -0.437, "structure_is_from": "the Materials Project"}, {"formula": "Sr2Sn", "space_group": "Pnma", "share_of_atoms": 0.375, "formation_energy_eV_per_atom": -0.753, "structure_is_from": "the Materials Project"}, {"formula": "Ni", "share_of_atoms": 0.125}], "energy_above_that_mixture_meV_per_atom": 146}, "notes_on_the_results": {"notes": ["The formation energy is relative to fcc Sr (ferromagnetic in r²SCAN, unlike the real metal; the moments lower that metal by about 8 meV per Sr atom), ferromagnetic fcc Ni, grey Sn and diamond Si.", "No lower state came from starting with parallel or opposed spins."]}, "run_times": {"relaxation_and_ground_state": ["The learned potential PET-OMat, first guess at the structure, which DFT may not use (8 atoms): 8 s on 4 vCPUs (AMD EPYC).", "r²SCAN single point, 8 runs (8 atoms): from 12 s (288 k-points, light settings) to 53 s (72 k-points, spin-polarised) on 4 vCPUs (Intel Xeon), summing to 3.2 min.", "r²SCAN single point, 3 runs (16 atoms, 144 k-points, spin-polarised, light settings): 13 to 28 s each on 16 vCPUs (Intel Xeon), summing to 66 s.", "r²SCAN relaxation (8 atoms, 243 k-points, 5 steps): 33 s on 4 vCPUs (Intel Xeon).", "r²SCAN single point with band energies (8 atoms, 400 k-points, bands at 192 k-points): 11 s on 16 vCPUs (Intel Xeon).", "r²SCAN single point with density of states (8 atoms, 144 k-points, 1,152-point k-mesh for the density of states): 28 s on 4 vCPUs (Intel Xeon).", "r²SCAN+SOC single point with density of states (8 atoms, 144 k-points, 1,152-point k-mesh for the density of states): 24 s on 16 vCPUs (Intel Xeon).", "Together these used 44 vCPU-minutes."]}}